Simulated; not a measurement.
{"formula": "BiTaO4", "space_group": "Pnna", "property": "relaxed structure and ground state", "method": {"name": "LDA", "program": "dft", "in_general": "The crystal is relaxed with density functional theory in a plane-wave PAW code, using LDA, the local density approximation, with spin. DFT starts from a learned potential's guess (PET-MAD or PET-OMat) where that lies near the starting structure, and from the starting structure too where the guess goes far. A few collinear magnetic orders are tried wherever a moment survives, and the relaxation keeps the starting symmetry unless such an order lowers it. All this is at 0 K, for perfectly ordered crystals, without zero-point energy, spin–orbit coupling, a Hubbard U or long-range dispersion forces.", "caveats": ["Spin–orbit coupling, which is left out, may narrow this gap. In our tests on 266 insulators with bismuth, pooled over methods from PBE and r²SCAN to hybrids and G₀W₀, it took 0.45 eV off the gap in the median, and up to 1.7.", "Its PAW files were made for PBE, and in tests two programs' LDA formation energies typically differed by 0.01 eV per atom, and by 0.02 in oxides."]}, "values": {"volume_Å3_per_atom": 13.35, "density_g_per_cm3": 9.41, "formation_energy_eV_per_atom": -2.531, "band_gap_eV": 3.06, "least_direct_gap_eV": 3.11, "magnetic_order": "none"}, "structure": {"cell": {"a": 5.596, "b": 11.638, "c": 4.921}, "sites": [["Bi", "4c", 0.25, 0, 0.2283], ["Ta", "4d", 0.6347, 0.25, 0.25], ["O", "8e", 0.0826, 0.0981, 0.9156], ["O", "8e", 0.143, 0.6934, 0.0077]], "relaxed_in": "LDA", "starting_structure": "a measured one from the Crystallography Open Database", "before_relaxation": {"space_group": "Pnna", "cell": {"a": 5.638, "b": 11.773, "c": 4.961}, "sites": [["Bi", "4c", 0.25, 0, 0.2208], ["Ta", "4d", 0.6371, 0.25, 0.25], ["O", "8e", 0.081, 0.093, 0.906], ["O", "8e", 0.136, 0.697, 0.037]]}}, "measured": ["Measured at an unlisted temperature: a = 5.638 Å, b = 11.773 Å and c = 4.961 Å (Lee et al., Journal of Solid State Chemistry 174, 310, 2003; COD 1532721). The relaxed volume is 2.7% smaller. In the measured cell, the relaxed fractional coordinates put every atom within 0.16 Å of its measured place."], "notes_on_the_results": {"notes": ["Relaxed BiTaO₄: space group Pnna, 24 atoms in the primitive cell, 13.35 Å³ per atom, 9.41 g/cm³", "Neighbours: Bi has 6 O (2 at 2.13, 2 at 2.30 and 2 at 2.67 Å). Ta has 6 O (2 at 1.90, 2 at 1.97 and 2 at 2.07 Å) [TaO₆ octahedron, angles 81 to 98°]. O1 has 1 Ta at 1.97 Å and 2 Bi at 2.13 and 2.30 Å. O2 has 2 Ta at 1.90 and 2.07 Å (140° apart) and 1 Bi at 2.67 Å. The shortest Bi–Bi distance is 3.59 Å, Bi–Ta 3.62 Å and Ta–Ta 3.73 Å.", "DFT ends in this structure both from the starting structure and from a learned potential's guess.", "Formation energy: −2.531 eV per atom, from rhombohedral Bi (space group R-3m), bcc Ta (space group Im-3m) and O₂ molecules.", "Magnetism: no moments survive from a start with parallel spins.", "Band gap (LDA): 3.06 eV, indirect, from Γ to a point near k = (0.2, 0, 0). At their nearest, the two edges' k-points lie 0.23 Å⁻¹ apart. The least direct gap is 3.11 eV, at Γ. Spin–orbit coupling, which is left out, may narrow this gap. In our tests on 266 insulators with bismuth, pooled over methods from PBE and r²SCAN to hybrids and G₀W₀, it took 0.45 eV off the gap in the median, and up to 1.7. Here k is in the reciprocal axes of the conventional cell."]}, "run_times": {"this_calculation": ["LDA single point, 3 runs (24 atoms): from 22 s (120 k-points) to 44 s (24 k-points, spin-polarised) on 4 vCPUs (Intel Xeon), summing to 1.7 min.", "LDA relaxation, 2 runs (24 atoms, 8 steps): 62 s (16 k-points) and 1.8 min (36 k-points) on 4 vCPUs (Intel Xeon).", "LDA single point with band energies (24 atoms, 36 k-points, bands at 71 k-points): 20 s on 16 vCPUs (Intel Xeon).", "LDA single point with band energies, 2 runs (24 atoms, 36 k-points): 8 s (bands at 6 k-points) and 9 s (bands at 12 k-points) on 4 vCPUs (Intel Xeon).", "Together these used 25 vCPU-minutes."]}}